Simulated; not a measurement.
{"material": "amorphous SiO₂/largely crystalline HfO₂ with an oxide layer of 50% Ca and 50% Sc", "family": "dipole layers between amorphous silica and largely crystalline hafnia", "design": {"dopant": "Sc", "codopant": "Ca", "share": 50}, "added_cations_1e14_per_cm2": {"Ca": 3.63, "Sc": 3.63}, "method": "Learned potentials made this structure. NEP89 quenched the two films, and PET-MAD relaxed them, and then, with every mass set to 25 u, melted the middle of the stack at 5000 K, held it at 3200 K for 4.5 ps, cooled it to 1400 K in 9 ps and then to 100 K, and relaxed it. r²SCAN at 500 eV (PAW, Γ point, dipole correction) then relaxed it for up to 12 steps, towards 0.12 eV/Å. Atoms tagged 0 stayed where the potentials put them, and those tagged 2 moved as one body. The undoped stacks' and crystalline oxides' values were calculated beforehand in the DFT code, with the same PAW files. A threshold shift is the vacuum step of a blank, which is the same stack with a layer of HfO₂, less this stack's.", "check_against_measurements": "This method missed its check: for six elements, differences between mean shifts were 0.32 V off, where 0.25 was allowed and predicting no change gives 0.44. That supports a large change's direction, and not its size. The other quantities are unchecked. No measured shift was compared for Ca. Measured with Sc alone, in other stacks: −0.05 V for a whole film of its oxide, with fixed charge taken out (Adachi et al., ECS Transactions 11(4), 157, 2007).", "limits": "There is no silicon channel, gate metal or fixed charge, and the layer was put at the interface by hand. The potentials have no explicit long-range electrostatics. PET-MAD's energies favour large dipoles more than r²SCAN's do, so it probably exaggerates differences between layers. The slab's free faces can set its gap. The melt's height is fixed by an assumed volume for each oxide, which the added thickness mostly repeats.", "note": "This is one small glass. Its step scatters from glass to glass by 0.6 to 1.2 V, depending on the layer, so only the mean of many is a prediction. A state's shares are as the DFT code divides it among the atoms, and another division would give other shares.", "zero_of_the_shifts": "The blank only adds HfO₂ to HfO₂, which should shift nothing, yet its vacuum step lies 0.26 ± 0.05 V from that of the stack with no layer, for an unknown cause. So the zero of these shifts is unsure by about that much, and those from the blank were mostly more negative than the measured ones.", "threshold_shift_of_all_cells_V": {"mean": -0.496, "standard_error": 0.076, "cells": 128, "mean_from_the_stack_with_no_layer": -0.231}, "r2SCAN": {"vacuum_step_hafnia_less_silica_eV": -0.015, "slab_gap_eV": 3.86, "highest_filled_state_shares": {"O": 0.95, "Si": 0.0, "Hf": 0.05, "Ca": 0.0, "Sc": 0.0}, "lowest_empty_state_shares": {"O": 0.46, "Si": 0.06, "Hf": 0.18, "Ca": 0.07, "Sc": 0.23}, "threshold_shift_V": -1.687, "largest_force_left_eV_per_angstrom": 0.118, "dopants": {"Ca": {"effective_coordination_number": 4.92, "oxygen_bond_angstrom": 2.346, "share_of_its_oxygens_on_Si": 0.63, "share_of_its_oxygens_on_Hf": 0.47}, "Sc": {"effective_coordination_number": 4.7, "oxygen_bond_angstrom": 2.095, "share_of_its_oxygens_on_Si": 0.52, "share_of_its_oxygens_on_Hf": 0.62}}, "Si_O_Si_bridges": 40, "oxygens_on_one_Si": 16, "O_O_bonds": 0}, "structure_from_the_learned_potentials": {"cell_angstrom": [10.5, 10.5, 28.0], "elements": "O O O O O Si Si Si Si O Si Si O O O O O O O O Si Si O O Si Si O O O O Si O O Si Si O O Si O O Si Si Si Si O Si O O O O O O Si Si O O O Si O O O O O Si O O O O O Si O O Hf O Hf Hf Hf Hf O O O O O O O O O O O Hf O O O O O O O O O O O O O O Hf Hf Hf O O O O O Hf Hf Hf O O O O O Hf Hf Hf Hf Hf Hf O Hf O Hf Hf O O O O O Hf Hf O O Hf O O O Ca O O Sc O O O Ca O Ca O Sc Sc Sc O Ca O O", "tags": "011010011110010011100101011000111100001111111011100001110000000000111001221111211121211221222121121212211212212121211212122122221122111121222112111111111111111111", "positions_angstrom": [[1.5, 6.109, 8.476], [2.135, 0.448, 12.762], [1.759, 9.075, 10.987], [9.453, 1.032, 5.149], [9.774, 8.684, 12.013], [4.208, 8.184, 6.154], [9.647, 2.476, 5.944], [0.469, 6.182, 13.331], [0.542, 8.067, 11.157], [4.135, 9.976, 11.059], [7.094, 4.18, 9.427], [3.072, 6.487, 8.343], [7.533, 4.379, 7.846], [7.666, 4.832, 10.824], [8.498, 3.562, 5.531], [2.8, 2.696, 7.468], [2.256, 1.575, 9.787], [1.115, 2.737, 11.765], [3.107, 8.593, 13.307], [9.347, 2.106, 7.507], [7.524, 4.675, 6.259], [4.761, 3.414, 12.899], [7.769, 8.031, 7.588], [3.904, 2.355, 11.955], [6.704, 9.218, 7.618], [10.458, 6.442, 8.706], [4.807, 4.795, 11.958], [3.265, 4.152, 5.384], [8.193, 6.123, 5.875], [9.105, 8.671, 5.348], [2.567, 2.607, 11.052], [10.387, 7.5, 14.214], [9.067, 0.619, 9.685], [7.845, 1.391, 10.542], [9.963, 10.041, 5.661], [0.976, 9.902, 5.141], [5.645, 8.907, 6.433], [2.952, 1.328, 8.333], [9.761, 5.194, 12.931], [7.317, 5.269, 13.975], [4.267, 4.92, 10.403], [2.858, 9.64, 12.1], [9.546, 8.819, 13.639], [7.262, 5.066, 15.572], [9.769, 5.092, 9.108], [2.338, 2.895, 5.912], [8.649, 1.995, 11.803], [3.785, 6.387, 9.847], [5.48, 4.319, 9.5], [3.351, 7.867, 7.508], [0.69, 3.065, 5.78], [9.98, 10.101, 7.283], [4.397, 5.188, 6.022], [5.165, 10.391, 9.869], [5.886, 9.161, 9.057], [2.914, 4.011, 10.287], [5.934, 4.643, 5.819], [2.359, 10.478, 5.756], [3.961, 5.355, 7.591], [3.424, 9.337, 5.334], [2.252, 0.192, 7.389], [2.692, 1.472, 5.162], [4.458, 0.77, 8.597], [8.807, 7.499, 6.481], [10.143, 7.243, 7.344], [4.354, 6.725, 5.408], [10.271, 7.618, 9.831], [7.59, 2.632, 9.54], [6.441, 0.609, 10.649], [9.003, 0.622, 8.065], [7.481, 0.161, 7.635], [1.074, 6.754, 11.944], [3.864, 5.039, 22.43], [5.014, 3.288, 22.855], [2.205, 8.66, 18.498], [9.986, 3.094, 16.486], [5.133, 3.188, 17.786], [8.037, 8.416, 18.625], [10.264, 3.297, 22.859], [1.294, 10.298, 19.224], [6.608, 6.73, 19.057], [8.577, 1.486, 16.624], [2.572, 3.295, 22.805], [9.156, 3.228, 18.443], [5.335, 5.039, 21.041], [6.492, 10.489, 19.278], [1.591, 6.758, 19.053], [5.334, 8.541, 21.038], [10.261, 10.296, 22.854], [6.838, 8.561, 15.439], [7.819, 10.295, 22.804], [7.861, 8.544, 20.847], [5.336, 1.542, 21.036], [4.762, 8.123, 15.681], [2.57, 10.292, 22.801], [1.459, 8.353, 16.63], [6.087, 1.41, 17.035], [2.614, 1.547, 20.846], [3.257, 6.07, 16.535], [2.612, 8.546, 20.842], [4.275, 1.652, 18.734], [5.012, 10.291, 22.851], [5.009, 6.789, 22.853], [1.697, 5.821, 14.324], [2.407, 4.212, 15.421], [1.2, 10.297, 21.328], [5.011, 10.335, 17.904], [7.863, 5.043, 20.849], [10.26, 6.794, 22.855], [8.647, 8.455, 16.499], [7.818, 6.798, 22.804], [9.204, 6.779, 18.633], [6.453, 3.291, 21.329], [7.071, 1.817, 15.224], [1.203, 3.298, 21.33], [4.49, 5.056, 18.454], [6.375, 8.804, 17.427], [7.864, 1.547, 20.848], [8.999, 10.224, 18.648], [7.822, 3.295, 22.806], [2.398, 4.986, 18.487], [3.862, 8.54, 22.427], [9.113, 8.544, 22.432], [2.214, 1.52, 18.527], [6.449, 6.791, 21.33], [9.116, 5.044, 22.433], [2.568, 6.796, 22.797], [3.868, 1.541, 22.43], [3.16, 3.276, 17.091], [7.991, 1.476, 18.66], [6.451, 10.292, 21.329], [0.084, 8.546, 21.042], [0.907, 4.665, 16.93], [6.651, 3.276, 19.125], [4.159, 8.362, 18.517], [6.579, 6.403, 16.189], [9.116, 1.546, 22.433], [5.069, 6.866, 17.53], [0.086, 1.55, 21.042], [2.613, 5.041, 20.844], [1.198, 6.795, 21.326], [3.067, 10.392, 17.429], [1.568, 3.337, 19.252], [0.084, 5.045, 21.04], [10.268, 6.717, 16.619], [6.355, 3.756, 16.075], [3.909, 3.729, 14.226], [2.89, 7.735, 15.14], [10.054, 10.235, 14.204], [1.001, 2.884, 14.813], [8.681, 4.917, 16.389], [10.208, 10.196, 16.642], [7.99, 8.31, 13.736], [8.024, 6.663, 12.076], [6.227, 2.791, 13.334], [0.624, 1.495, 13.358], [8.214, 5.059, 18.828], [8.173, 3.732, 12.88], [6.671, 10.441, 14.88], [10.176, 3.194, 9.938], [8.774, 2.785, 14.545], [0.716, 1.664, 17.179]]}, "structure_after_r2SCAN": {"cell_angstrom": [10.5, 10.5, 28.0], "elements": "O O O O O Si Si Si Si O Si Si O O O O O O O O Si Si O O Si Si O O O O Si O O Si Si O O Si O O Si Si Si Si O Si O O O O O O Si Si O O O Si O O O O O Si O O O O O Si O O Hf O Hf Hf Hf Hf O O O O O O O O O O O Hf O O O O O O O O O O O O O O Hf Hf Hf O O O O O Hf Hf Hf O O O O O Hf Hf Hf Hf Hf Hf O Hf O Hf Hf O O O O O Hf Hf O O Hf O O O Ca O O Sc O O O Ca O Ca O Sc Sc Sc O Ca O O", "tags": "011010011110010011100101011000111100001111111011100001110000000000111001221111211121211221222121121212211212212121211212122122221122111121222112111111111111111111", "positions_angstrom": [[1.5, 6.109, 8.476], [1.872, 0.649, 12.334], [1.692, 9.182, 10.611], [9.453, 1.032, 5.149], [9.772, 8.947, 11.8], [4.208, 8.184, 6.154], [9.647, 2.476, 5.944], [0.374, 6.355, 13.08], [0.46, 8.224, 10.941], [4.083, 10.045, 10.989], [7.039, 4.148, 9.386], [3.072, 6.487, 8.343], [7.533, 4.379, 7.846], [7.605, 4.872, 10.722], [8.498, 3.562, 5.531], [2.8, 2.696, 7.468], [2.186, 1.582, 9.736], [0.986, 2.944, 11.586], [2.778, 8.802, 13.074], [9.347, 2.106, 7.507], [7.524, 4.675, 6.259], [4.681, 3.485, 12.789], [7.769, 8.031, 7.588], [3.808, 2.405, 11.897], [6.704, 9.218, 7.618], [10.444, 6.412, 8.683], [4.736, 4.858, 11.868], [3.265, 4.152, 5.384], [8.193, 6.123, 5.875], [9.105, 8.671, 5.348], [2.464, 2.631, 11.0], [10.284, 7.66, 13.966], [9.082, 0.627, 9.672], [7.862, 1.386, 10.547], [9.963, 10.041, 5.661], [0.976, 9.902, 5.141], [5.645, 8.907, 6.433], [2.952, 1.328, 8.333], [9.662, 5.379, 12.691], [7.199, 5.42, 13.672], [4.221, 4.901, 10.322], [2.653, 9.807, 11.834], [9.436, 8.98, 13.406], [7.091, 5.239, 15.271], [9.758, 5.044, 8.996], [2.338, 2.895, 5.912], [8.716, 2.006, 11.768], [3.804, 6.401, 9.818], [5.428, 4.249, 9.438], [3.351, 7.867, 7.508], [0.69, 3.065, 5.78], [9.98, 10.101, 7.283], [4.397, 5.188, 6.022], [5.168, 10.411, 9.853], [5.877, 9.167, 9.045], [2.881, 4.001, 10.175], [5.934, 4.643, 5.819], [2.359, 10.478, 5.756], [3.961, 5.355, 7.591], [3.424, 9.337, 5.334], [2.252, 0.192, 7.389], [2.692, 1.472, 5.162], [4.458, 0.77, 8.597], [8.807, 7.499, 6.481], [10.143, 7.243, 7.344], [4.354, 6.725, 5.408], [10.079, 7.594, 9.755], [7.565, 2.613, 9.537], [6.466, 0.582, 10.647], [9.003, 0.622, 8.065], [7.481, 0.161, 7.635], [1.025, 6.934, 11.728], [3.596, 5.221, 22.053], [4.746, 3.47, 22.478], [2.002, 8.843, 18.18], [9.786, 3.269, 16.198], [4.918, 3.353, 17.392], [7.791, 8.597, 18.294], [9.996, 3.48, 22.482], [1.047, 10.48, 18.846], [6.366, 6.914, 18.695], [8.376, 1.614, 16.339], [2.304, 3.478, 22.429], [8.915, 3.399, 18.12], [5.066, 5.222, 20.664], [6.237, 10.662, 18.89], [1.34, 6.936, 18.682], [5.065, 8.723, 20.662], [9.992, 10.479, 22.477], [6.671, 8.712, 15.101], [7.551, 10.477, 22.427], [7.593, 8.727, 20.47], [5.067, 1.725, 20.659], [4.55, 8.32, 15.344], [2.301, 10.475, 22.424], [1.238, 8.528, 16.325], [5.806, 1.562, 16.592], [2.345, 1.73, 20.47], [3.034, 6.254, 16.245], [2.343, 8.729, 20.465], [4.073, 1.806, 18.353], [4.743, 10.474, 22.474], [4.741, 6.972, 22.477], [1.612, 5.962, 14.028], [2.209, 4.335, 15.119], [0.931, 10.48, 20.952], [4.777, 10.496, 17.495], [7.594, 5.226, 20.472], [9.992, 6.976, 22.478], [8.454, 8.619, 16.169], [7.549, 6.98, 22.428], [8.953, 6.96, 18.329], [6.185, 3.474, 20.952], [6.936, 1.923, 14.917], [0.935, 3.48, 20.954], [4.295, 5.213, 18.094], [6.171, 8.976, 17.062], [7.596, 1.729, 20.471], [8.761, 10.392, 18.353], [7.553, 3.477, 22.429], [2.195, 5.166, 18.161], [3.594, 8.723, 22.05], [8.844, 8.727, 22.055], [2.017, 1.712, 18.19], [6.181, 6.974, 20.953], [8.847, 5.226, 22.056], [2.3, 6.979, 22.42], [3.599, 1.723, 22.053], [2.918, 3.443, 16.811], [7.756, 1.635, 18.338], [6.182, 10.475, 20.952], [-0.184, 8.729, 20.665], [0.698, 4.834, 16.578], [6.4, 3.428, 18.752], [3.952, 8.538, 18.152], [6.352, 6.572, 15.817], [8.848, 1.729, 22.056], [4.849, 7.036, 17.172], [-0.183, 1.732, 20.666], [2.345, 5.224, 20.468], [0.93, 6.978, 20.949], [2.824, 10.559, 17.077], [1.318, 3.521, 18.888], [-0.185, 5.228, 20.663], [10.084, 6.894, 16.378], [6.227, 3.915, 15.763], [3.854, 3.801, 14.124], [2.657, 7.903, 14.877], [9.878, 10.402, 14.004], [0.84, 3.028, 14.48], [8.493, 5.135, 16.107], [10.044, 10.363, 16.406], [7.888, 8.45, 13.416], [7.922, 6.81, 11.811], [6.174, 2.884, 13.094], [0.311, 1.658, 13.081], [7.973, 5.231, 18.474], [8.12, 3.912, 12.662], [6.514, 10.574, 14.492], [10.195, 3.134, 9.723], [8.68, 2.961, 14.315], [0.517, 1.845, 16.839]]}, "run_times": ["melt and quench of 2 cells with the learned potential PET-MAD, 64 runs (162 atoms): 2,606 to 8,072 s each on 4 vCPUs (AMD EPYC, Intel Xeon).", "r²SCAN relaxation, 128 runs (162 atoms): 84 to 991 s each on 16 vCPUs (AMD EPYC, Intel Xeon).", "HSE06 single point, 4 runs (162 atoms): 425 to 813 s each on 16 vCPUs (AMD EPYC, Intel Xeon)."]}